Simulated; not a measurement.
{"material": "Fm-3m NdSe(100) on I4/mmm In(001)", "family": "joints between two conductors", "design": {"substrate": "In", "film": "NdSe", "fit": 1}, "method": "One abrupt interface between two stoichiometric slabs in vacuum, at 0 K, with the film strained to the substrate. Indices are on the axes of each space group's standard setting. Each crystal was relaxed beforehand in r²SCAN+rVV10 in VASP. The learned potential PET-MAD ranked its faces and endings, and with D3 chose the arrangement, and but for magnetic metals and some other magnets set the film's thinning and inner displacements and each slab's far face, which DFT holds as they are. r²SCAN+rVV10 in our DFT code (PAW, 480 eV, dipole correction) relaxed up to 6 Å on each side of the interface, and the same atoms of each slab alone, for up to three pairs of endings. The values are those of the pair with the highest work of separation less the cost of its two cuts, which is the potential's less what the bare slabs gain in DFT.", "check_against_measurements": {"summary": "The works were compared with published values for 30 pairs. The 6 pairs of solid elements, whose values rest on estimated surface energies, were 0.27 J/m² off (root mean square), but the 24 of a metal on a carbide, nitride or boride, mostly measured as liquid drops and then raised by 28% (the median by which the solid metals' calculated surface energies exceed their liquids' measured surface tensions), were 1.3 J/m² too high on average, and their differences hardly beat predicting none (1.15 against 1.26 J/m²). The work functions of 41 faces, nearly all of elements, were 0.31 eV off, and 0.11 eV too low on average. Works between other compounds, and the distance, are unchecked. About a fifth of the library was added after this comparison: most of its magnets, ordered alloys and semimetals, every crystal of over 24 atoms, and those with Pr, Nd or a noble gas.", "properties": {"work of separation": {"bar": "missed, with an error in a change of 1.18 J/m², against a bar of 0.45 and 1.44 for predicting no change", "least_change_taken_as_resolved": "1.45 J/m²"}, "contact potential": {"bar": "missed, with an error in a change of 0.41 eV, against a bar of 0.30 and 0.82 for predicting no change", "least_change_taken_as_resolved": "0.45 eV"}}}, "warnings": ["The 4f electrons of Nd are held in the core, as for a trivalent atom, by pslibrary's PAW files with an added f projector that was set by agreement with VASP.", "Nothing tests how far the two crystals would react in time, or whether this interface could be grown. Other faces, endings or oxygen contents can give very different values."], "caution": "Some of these results are doubtful; see the notes after them.", "substrate": {"formula": "In", "space_group": "I4/mmm", "face": "(001)", "cells_in_the_ending": 1, "outer_planes_before_relaxing": "In, In at 2.4 Å", "bare_work_function_eV": 4.12}, "film": {"formula": "NdSe", "space_group": "Fm-3m", "face": "(100)", "cells_in_the_ending": 1, "outer_planes_before_relaxing": "NdSe, NdSe at 3.0 Å", "on_the_relaxed_bare_face": "each element's outermost atom lies at a depth of 0.0 Å for Se and 0.4 Å for Nd", "note": "The lattice lengths are the unstrained crystal's, and the bare levels the strained film's.", "bare_work_function_eV": 2.54}, "fit": "5 cells of NdSe(100) on 8 of In(001), with [031] along [110], in 87.5 Å² and 80 atoms; the film is strained by −0.7% and −0.7% in the plane and +0.3% along its normal", "values": {"work_of_separation_J_per_m2": 1.15, "shortest_distance_across_A": 3.29, "contact_potential_eV": -1.57}, "standard_errors": {}, "definitions": {"work_of_separation_J_per_m2": "The energy to part the interface into two relaxed slabs, with the film still strained.", "shortest_distance_across_A": "The shortest distance between an atom of the substrate and one of the film.", "contact_potential_eV": "The film's work function less the substrate's, on the bare faces that join."}, "search": ["the learned potential PET-MAD, with D3's dispersion, relaxed 32 placings, and has a work of separation of 1.09 J/m² for this one", "NdSe ends, before relaxing and in one cell of its face, in NdSe, NdSe at 3.0 Å", "the potential has no spin, and was given La in place of Nd"], "other_endings": [], "bonding": "shortest distance across 3.29 Å (Nd–In, the film's atom first); contacts within 1.17 times their covalent radii and 0.7 Å of both atoms' shortest: Nd–In 18.3 per nm² at 3.29–3.60 Å", "structure": {"cell_A": [[6.614, 6.614, 0.0], [-6.614, 6.614, 0.0], [0.0, 0.0, 35.84]], "symbols": "In In In In In In In In In In In In In In In In In In In In In In In In In In In In In In In In In In In In In In In In Nd Se Nd Se Nd Se Nd Se Nd Se Nd Se Nd Se Nd Se Nd Se Nd Se Nd Se Nd Se Nd Se Nd Se Nd Se Nd Se Nd Se Nd Se Nd Se Nd Se", "substrate_atoms": 40, "positions_from_the_learned_potential_A": [[3.31, 9.92, 6.94], [-1.65, 4.96, 9.3], [3.31, 9.92, 11.66], [-1.69, 4.97, 14.19], [2.51, 10.37, 16.39], [-3.31, 6.61, 6.94], [-1.65, 8.26, 9.3], [-3.31, 6.61, 11.66], [-1.71, 8.29, 13.8], [-2.89, 6.92, 16.3], [0.0, 13.23, 6.94], [-4.96, 8.26, 9.3], [0.0, 0.0, 11.66], [1.61, 1.68, 14.36], [0.25, 12.77, 16.29], [0.0, 3.31, 6.94], [1.65, 4.96, 9.3], [-0.0, 3.31, 11.66], [1.61, 4.95, 13.8], [-0.54, 3.04, 16.31], [0.0, 6.61, 6.94], [1.65, 8.26, 9.3], [-0.0, 6.61, 11.66], [1.62, 8.29, 14.08], [0.67, 6.21, 16.38], [0.0, 9.92, 6.94], [1.65, 11.57, 9.3], [-0.0, 9.92, 11.66], [-4.96, 5.01, 13.8], [-0.5, 9.21, 16.38], [-3.31, 9.92, 6.94], [-1.65, 11.57, 9.3], [3.31, 3.31, 11.66], [4.91, 4.97, 14.2], [2.94, 3.8, 16.31], [3.31, 6.61, 6.94], [4.96, 8.26, 9.3], [3.31, 6.61, 11.66], [4.97, 8.25, 13.81], [3.67, 7.38, 16.39], [1.59, 8.29, 28.57], [0.27, 10.93, 28.9], [0.27, 10.93, 25.69], [1.59, 8.28, 25.65], [1.59, 8.29, 22.66], [0.26, 10.93, 22.52], [0.29, 10.94, 19.17], [1.59, 8.29, 19.69], [5.56, 6.97, 28.57], [-2.38, 3.0, 28.9], [-2.38, 2.99, 25.69], [5.56, 6.96, 25.65], [5.56, 6.97, 22.65], [-2.38, 3.0, 22.52], [-2.38, 2.98, 19.19], [5.59, 6.98, 19.68], [0.27, 4.32, 28.57], [-1.06, 6.97, 28.9], [-1.06, 6.96, 25.69], [0.27, 4.32, 25.65], [0.27, 4.31, 22.65], [-1.06, 6.96, 22.52], [-1.06, 6.99, 19.19], [0.27, 4.29, 19.68], [-2.38, 9.61, 28.57], [2.91, 5.64, 28.9], [2.91, 5.64, 25.69], [-2.38, 9.61, 25.65], [-2.39, 9.61, 22.65], [2.91, 5.64, 22.52], [2.89, 5.65, 19.19], [-2.42, 9.6, 19.68], [-3.7, 5.64, 28.57], [1.59, 1.67, 28.9], [1.59, 1.67, 25.69], [-3.7, 5.64, 25.65], [-3.71, 5.65, 22.65], [1.59, 1.67, 22.55], [1.58, 1.68, 18.73], [-3.71, 5.68, 19.68]], "relaxed_positions_A": [[3.31, 9.92, 6.94], [-1.65, 4.96, 9.3], [3.31, 9.92, 11.66], [-1.69, 4.98, 14.28], [2.6, 10.42, 16.43], [-3.31, 6.61, 6.94], [-1.65, 8.26, 9.3], [-3.31, 6.61, 11.66], [-1.7, 8.26, 13.8], [-2.95, 7.11, 16.37], [0.0, 13.23, 6.94], [-4.96, 8.26, 9.3], [0.0, 0.0, 11.66], [1.6, 1.68, 14.18], [0.42, 12.83, 16.37], [0.0, 3.31, 6.94], [1.65, 4.96, 9.3], [0.0, 3.31, 11.66], [1.64, 4.98, 13.8], [-0.49, 2.85, 16.38], [0.0, 6.61, 6.94], [1.65, 8.26, 9.3], [0.0, 6.61, 11.66], [1.6, 8.29, 14.17], [0.58, 6.16, 16.41], [0.0, 9.92, 6.94], [1.65, 11.57, 9.3], [0.0, 9.92, 11.66], [-5.0, 4.98, 13.8], [-0.54, 9.3, 16.42], [-3.31, 9.92, 6.94], [-1.65, 11.57, 9.3], [3.31, 3.31, 11.66], [4.92, 4.97, 14.28], [2.77, 3.75, 16.38], [3.31, 6.61, 6.94], [4.96, 8.26, 9.3], [3.31, 6.61, 11.66], [4.93, 8.29, 13.8], [3.72, 7.28, 16.42], [1.59, 8.3, 28.44], [0.27, 10.94, 28.76], [0.27, 10.94, 25.56], [1.59, 8.29, 25.52], [1.59, 8.29, 22.59], [0.26, 10.93, 22.46], [0.32, 10.93, 19.15], [1.59, 8.29, 19.67], [5.56, 6.97, 28.44], [-2.38, 3.0, 28.76], [-2.38, 3.0, 25.56], [5.56, 6.97, 25.52], [5.56, 6.97, 22.59], [-2.38, 3.0, 22.46], [-2.39, 2.95, 19.16], [5.58, 6.95, 19.69], [0.27, 4.33, 28.44], [-1.06, 6.97, 28.76], [-1.06, 6.97, 25.56], [0.27, 4.32, 25.52], [0.27, 4.32, 22.59], [-1.06, 6.96, 22.46], [-1.05, 7.02, 19.15], [0.25, 4.3, 19.69], [-2.38, 9.62, 28.44], [2.91, 5.65, 28.76], [2.91, 5.65, 25.56], [-2.38, 9.61, 25.52], [-2.38, 9.61, 22.59], [2.91, 5.65, 22.46], [2.86, 5.65, 19.15], [-2.4, 9.63, 19.69], [-3.7, 5.65, 28.44], [1.59, 1.68, 28.76], [1.59, 1.68, 25.56], [-3.7, 5.65, 25.52], [-3.7, 5.65, 22.59], [1.59, 1.68, 22.47], [1.59, 1.68, 18.86], [-3.68, 5.67, 19.69]], "largest_force_eV_per_A": 0.027}, "notes_on_the_results": {"warnings": ["The calculated cell of In differs in shape from its measured one by over 5%, so the fit and the strains may not be the real crystal's."]}, "run_times": ["structure search with the learned potential PET-MAD and D3 (80 atoms): 129 s on 16 vCPUs (AMD EPYC).", "r²SCAN+rVV10 relaxation of a slab in our DFT code, 3 runs (40 to 80 atoms): 22 to 462 s each on 16 vCPUs (AMD EPYC, Intel Xeon).", "r²SCAN+rVV10 single point of a slab in our DFT code, 3 runs (40 to 80 atoms): 16 to 367 s each on 16 vCPUs (AMD EPYC, Intel Xeon)."]}